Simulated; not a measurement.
{"formula": "LaCuS2", "space_group": "P2_1/c", "property": "Bader charges", "method": {"name": "r²SCAN, with Bader's analysis of the density", "program": "our DFT code", "known_error": "In our tests on over 100 crystals, our DFT code's and VASP's mean charges of an element differed by 0.01 e in the median, and by about 0.3 e at most, in perchlorates, where our DFT code's match a calculation with all the electrons."}, "notes": ["Sites are numbered by element in the order of the structure's list, and are given only where an element's atoms differ by 0.05 e or more.", "A Bader charge is not an oxidation state: in a salt it's usually smaller, and in an alloy it also counts how the atoms share the space.", "Our own script averages the atoms' charges, and gives any maximum of the density on a bond between two like atoms of a non-metal or metalloid to those atoms.", "The remaining notes are on the crystal's structure and ground state.", "r²SCAN puts Cu's and Ag's filled d levels too high, so such a compound's gap is typically 0.6 to 1.1 eV too narrow, and can close."], "structure": {"cell": {"a": 6.617, "b": 7.311, "c": 6.929, "beta": 98.06}, "sites": [["La", "4e", 0.1899, 0.0534, 0.3011], ["Cu", "4e", 0.4257, 0.6609, 0.4498], ["S", "4e", 0.0921, 0.726, 0.4984], ["S", "4e", 0.4155, 0.1173, 0.7249]], "relaxed_in": "r²SCAN", "starting_structure": "a measured one from the Crystallography Open Database"}, "values": {"mean_charges_e": {"La": 1.89, "Cu": 0.45, "S": -1.17}, "charges_of_unlike_sites_e": {"S1": -1.21, "S2": -1.13}, "mean_basin_volumes_Å3": {"La": 20.3, "Cu": 13.2, "S": 24.7}}, "ground_state": {"method": "r²SCAN", "program": "our DFT code", "energy_above_hull_meV_per_atom": 0, "magnetic_order": "none"}, "run_times": {"this_property": ["Our DFT code, r²SCAN single point with Bader charges (16 atoms, 126 k-points): 11 s on 16 vCPUs (AMD EPYC)."]}}